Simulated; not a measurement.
{"formula": "Ga2AlCrS6", "space_group": "C2/c", "property": "band gap", "method": {"name": "HSE06, without phonons or spin–orbit coupling", "program": "dft", "known_error": "In our tests on 44 magnetic insulators of 3d metals, HSE06 missed the measured gap, mostly an edge of absorption, by 0.7 eV on average, and was usually too wide."}, "notes": ["Whether the gap is direct is judged in the zone of the magnetic cell, which is twice as large as the crystal's primitive cell and folds its bands.", "HSE06 can open a false gap in a magnetic chalcogenide, pnictide or intermetallic compound of V, Cr, Fe, Co or Ni that is really a metal, or make a real gap far too wide: in one of our tests three times the measured one.", "The remaining notes are on the crystal's structure and ground state.", "r²SCAN can choose the wrong magnetic order, or give one to a crystal that really has none."], "structure": {"cell": {"a": 11.611, "b": 10.672, "c": 6.2, "beta": 100.48}, "sites": [["Ga", "8f", 0.1836, 0.0939, 0.3001], ["Al", "4e", 0, 0.7604, 0.25], ["Cr", "4e", 0, 0.4113, 0.25], ["S", "8f", 0.1099, 0.413, 0.6221], ["S", "8f", 0.1199, 0.2649, 0.1018], ["S", "8f", 0.1282, 0.0893, 0.63]], "relaxed_in": "r²SCAN", "starting_structure": "a calculated one from the Alexandria database"}, "values": {"band_gap_eV": 2.29, "gap_type": "indirect", "least_direct_gap_eV": 2.36}, "ground_state": {"method": "r²SCAN", "program": "dft", "energy_above_hull_meV_per_atom": 40, "band_gap_eV": 1.56, "magnetic_order": "antiferromagnetic"}, "run_times": {"this_property": ["HSE06 single point with band energies (40 atoms, 12 k-points, bands at 8 k-points, spin-polarised): 1.8 min on 32 vCPUs (AMD EPYC)."]}}